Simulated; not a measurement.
{"formula": "Co2AlSi", "space_group": "Fm-3m", "property": "surface energy and work function", "of": {"face": "(1 0 0)", "termination": "half a plane of AlSi, with 2 Co at 1.39 Å beneath it as cut"}, "method": {"name": "r²SCAN on a slab", "program": "dft", "known_error": "In our r²SCAN tests on four faces of Fe and Ni, work functions were 0.25 to 1.0 eV too low, and Fe's mean surface energy matched measurement; other magnets' are untested."}, "notes": ["The slab was started in the crystal's magnetic order, and no other was tried at the face.", "The surface stress is rough: in our test on one face of a metal, it went from 0.8 to 1.9 N/m with the mesh and the thickness.", "The moments are sizes, for each element's outermost atoms, however deep those lie. Each is within a sphere whose radius is about 0.4 of its atom's shortest bond, so a change in that bond at the face changes the value by that alone.", "The cut leaves half of one plane on each side, and a face that ends in a whole plane can have very different values.", "The cut breaks 25.8 Al–Si (2.78 Å), 25.8 Co–Al (2.41 Å), 25.8 Co–Si (2.41 Å) and 12.9 Co–Co (2.78 Å) bonds per nm², for the two new faces together.", "The slab is bare and stoichiometric. A learned potential (PET-OMat) chose its cut and starting positions, from which r²SCAN relaxed it. A reconstruction may have been missed, and no other thickness was tried.", "The remaining notes are on the crystal's structure and ground state.", "r²SCAN can give a metal moments that are too large, or that the real one lacks, and can choose the wrong order."], "values": {"surface_energy_J_per_m2": 2.75, "work_function_eV": 4.33, "tensile_surface_stress_averaged_over_directions_N_per_m": 2.9, "outer_atoms_move_out_from_slab_middle_A": {"Al": -0.09, "Si": -0.22}, "moment_within_spheres_of_topmost_atoms_μB": {"Co": 0.57}, "their_moment_within_spheres_in_the_crystal_μB": {"Co": 0.74}}, "structure": {"cell": {"a": 5.57}, "sites": [["Co", "8c", 0.25, 0.25, 0.25], ["Al", "4a", 0, 0, 0], ["Si", "4b", 0.5, 0.5, 0.5]], "relaxed_in": "r²SCAN", "starting_structure": "a calculated one from the Alexandria database", "slab": {"atoms": 32, "thickness_A": 11.1, "surface_cell": {"a": 5.57, "b": 5.57, "gamma": 90.0}}}, "ground_state": {"method": "r²SCAN", "program": "dft", "energy_above_hull_meV_per_atom": 0, "magnetic_order": "ferromagnetic"}, "run_times": {"this_property": ["The learned potential PET-OMat, first guess at the structure, which DFT may not use (4 atoms): 10 s on 4 vCPUs (Intel Xeon).", "The learned potential PET-OMat, screening and relaxations of candidate slabs, 3 runs (at most 96 atoms): from 19 s (1 face) to 64 s (7 faces) on 16 vCPUs, summing to 1.9 min.", "r²SCAN relaxation in a fixed cell (24 atoms, 70 k-points, spin-polarised, cell with vacuum, 5 steps): 85 s on 4 vCPUs (AMD EPYC 9R45).", "r²SCAN single point, 2 runs (spin-polarised): 2.4 min (4 atoms, 4,620 k-points) and 4.0 min (24 atoms, 140 k-points, cell with vacuum) on 4 vCPUs (Intel Xeon).", "r²SCAN relaxation in a fixed cell, 3 runs (spin-polarised, cell with vacuum): from 18 s (16 atoms, 100 k-points, 5 steps) to 6.8 min (32 atoms, 60 k-points, 12 steps) on 16 vCPUs, summing to 8.2 min.", "r²SCAN single point, 4 runs (spin-polarised): from 19 s (16 atoms, 196 k-points, cell with vacuum) to 2.4 min (32 atoms, 112 k-points, cell with vacuum) on 16 vCPUs (AMD EPYC), summing to 4.9 min.", "r²SCAN single point, 2 runs (spin-polarised): 59 s (4 atoms, 4,116 k-points) and 88 s (8 atoms, 2,352 k-points) on 4 vCPUs (AMD EPYC).", "Together these used 4.7 vCPU-hours.", "These runs were for 4 cuts of its faces together."]}}